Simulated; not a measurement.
{"formula": "SrGaTeO5", "space_group": "C2/c", "property": "orbital make-up of the electronic states", "method": {"name": "r²SCAN, with Löwdin's projections of the states", "program": "our DFT code", "known_error": "In our tests on 61 crystals, our DFT code and VASP agreed within 0.05 eV on a centre and 1 point on a share nine times in ten, but another choice of orbitals often changes a share by 10 to 60% of itself, and typically moves a centre by 0.1 eV, or by 0.3 for an early metal's d and 0.7 for a metal's p."}, "notes": ["Our DFT code projects the states on free atoms' orbitals, made orthogonal by Löwdin's method, and our own script averages over energy, so counts and shares are approximate.", "A shell's centre is the mean energy of the middle 80% of its filled states, over all its element's atoms, and its marks are the means around their 10% and 90% points. Its count includes its share of the bonds, so a formally empty shell has one too.", "What a shell has below the lowest energy that is counted, as in the 2s bands of N, O and F, is left out, so its count can be short.", "Energies are from the Fermi level, and states are counted down to −12 eV, or −17 for Ga 4s and Te 5s. A shell may have gaps between its marks, so its centre is a mean and needn't be a level. Weight in a distant band can pull a mark far out, and the centre too.", "Densities of states are of both spins, and are converged to about 5%, except beside narrow peaks and in dips. Those at the Fermi level are averaged over about 0.1 eV, so beside a steep edge they take in its tail.", "The rest of the states lies in shells that aren't named, such as most elements' outer s, or in no orbital, as between the atoms. Most metals' empty p shells aren't projected on, so their neighbours' counts and shares take in part of that weight.", "The empty d shell of Sr is projected on for the shares, and not for the counts.", "The d shell of Sr is wide enough to take in part of the neighbours' states, so its weight at the Fermi level can be too high.", "These states are calculated without spin–orbit coupling, which would split Te 5p."], "caution": "The crystal's structure or ground state is in some doubt; see the notes after the results.", "values": {"filled_shells": {"Ga 4s": {"electrons_per_atom": 0.5, "centre_eV": -7.79, "lower_mark_eV": -10.2, "upper_mark_eV": -4.6}, "Ga 4p": {"electrons_per_atom": 0.8, "centre_eV": -5.58, "lower_mark_eV": -7.5, "upper_mark_eV": -3.7}, "Te 5s": {"electrons_per_atom": 1.2, "centre_eV": -9.91, "lower_mark_eV": -13.8, "upper_mark_eV": -0.3}, "Te 5p": {"electrons_per_atom": 1.4, "centre_eV": -7.49, "lower_mark_eV": -9.0, "upper_mark_eV": -5.5}, "O 2p": {"electrons_per_atom": 5.0, "centre_eV": -4.54, "lower_mark_eV": -7.5, "upper_mark_eV": -3.2}}, "states_at_the_fermi_level_per_eV_per_atom": 0.084, "mean_states_per_eV_per_atom_in_ranges_from_the_fermi_level": {"−1.5 to 0 eV": 0.083, "−0.3 to 0 eV": 0.15, "0 to 0.3 eV": 0.094, "0 to 1.5 eV": 0.083}, "shares_at_the_fermi_level_percent": {"O 2p": 53, "Te 5s": 29, "Te 5p": 4, "Ga 4p": 3, "Sr 4d": 1, "Ga 4s": 1, "the rest": 8}, "states_at_the_fermi_level_per_eV_per_atom_of_its_element": {"Sr 4d": 0.009, "Ga 4s": 0.006, "Ga 4p": 0.021, "Te 5s": 0.19, "Te 5p": 0.026, "O 2p": 0.072}}, "structure": {"cell": {"a": 6.968, "b": 9.372, "c": 7.594, "beta": 114.24}, "sites": [["Sr", "4e", 0, 0.3333, 0.25], ["Ga", "4e", 0, 0.6873, 0.25], ["Te", "4a", 0, 0, 0], ["O", "4e", 0, 0.0645, 0.25], ["O", "8f", 0.1003, 0.204, 0.6021], ["O", "8f", 0.1925, 0.4405, 0.9185]], "relaxed_in": "r²SCAN", "starting_structure": "a calculated one from the Alexandria database"}, "ground_state": {"method": "r²SCAN", "program": "our DFT code", "energy_above_hull_meV_per_atom": 115, "magnetic_order": "none"}, "notes_on_the_results": {"notes": ["Within 1.5 eV of the Fermi level the density of states, per eV and atom and averaged over about 0.1 eV, is highest (0.24) at −0.30 eV. It stays above half of that from −0.53 to −0.12 eV. Unaveraged, it is under 0.002, as in a gap or a very light band, from about −2.78 to −1.48 eV.", "The remaining notes are on the crystal's structure and ground state.", "By the formula's charges, its Te has a partly filled s shell, so in the real crystal those ions may split into two valences and open a gap. In our tests BaBiO₃, SrBiO₃ and BiO₂ were metals with one Bi site, but had gaps in lower forms with two."]}, "run_times": {"this_property": ["Our DFT code, r²SCAN single point with density of states, 2 runs (16 atoms, 245 k-points, 1,690-point k-mesh for the density of states): 50 to 58 s each on 16 vCPUs (AMD EPYC).", "Of these, the runs added for the analysis of the shells (methods run: r²SCAN) used 15 vCPU-minutes.", "Of these, the runs added for the analysis of the Fermi level (methods run: r²SCAN) used 13 vCPU-minutes.", "A calculation may also rest on runs that weren't added for it."]}}